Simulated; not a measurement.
{"series": "The antiphase boundary on (1 2 1), with the vector 1/2[1 -1 1], in CsCl type conductors", "what_changes": "the conductor", "about": "These values are gathered from the members' own records, and the series may have further members that aren't given here. A pair of members is compared in the methods that have both. The methods disagree on it if two put it in opposite orders, each by more than any stated margin, and it's otherwise too close to tell if one is within that margin. Signs are counted likewise. A percentage is null where the mean size is within the margin. Agreement between methods doesn't show that they're right.", "quantities": [{"quantity": "the specific resistance at 300 K, in fΩ m²", "methods_and_checks": [{"for": ["CoAl (CsCl type), where it slid into another fault, of about [0.4 -0.4 0.4]"], "about": "A resistance is from the Landauer transmission, and leaves out the perfect crystals' ballistic one. We found no usable measurement of the resistance of a boundary or fault in such a compound. On elemental metals' clean boundaries this method missed its lab check, as in earlier studies, since real polycrystals resisted up to several times as much. These energies haven't been compared with measurements."}, {"for": ["IrAl (CsCl type), where it slid into another fault, of about [0.34 -0.32 0.29]", "NiAl (CsCl type)", "OsAl (CsCl type), where it slid into another fault, of about [0.62 -0.62 0.62]", "RuAl (CsCl type), where it slid into another fault, of about [0.59 -0.59 0.59]", "ScAl (CsCl type), where it slid into another fault, of about [0.57 -0.57 0.57]"], "about": "Plane-wave DFT, of a sharp fault that r²SCAN relaxed. A resistance is from the Landauer transmission, and leaves out the perfect crystals' ballistic one. We found no usable measurement of the resistance of a boundary or fault in such a compound. On elemental metals' clean boundaries this method missed its lab check, as in earlier studies, since real polycrystals resisted up to several times as much. These energies haven't been compared with measurements."}], "members": [{"member": "CoAl (CsCl type), where it slid into another fault, of about [0.4 -0.4 0.4]"}, {"member": "IrAl (CsCl type), where it slid into another fault, of about [0.34 -0.32 0.29]", "note": "Its two sides slid by a further 1.0 Å, so its vector is now about [0.34 -0.32 0.29] in the conventional cell's three vectors, and its values aren't those of the ideal antiphase boundary.", "r²SCAN": 6.03, "PBEsol": 4.97, "LAK": 8.15, "PBEsol+SOC": 6.99}, {"member": "NiAl (CsCl type)", "r²SCAN": 0.19, "PBEsol": 0.186, "LAK": 0.203}, {"member": "OsAl (CsCl type), where it slid into another fault, of about [0.62 -0.62 0.62]", "note": "Its two sides slid by a further 0.6 Å, so its vector is now about [0.62 -0.62 0.62] in the conventional cell's three vectors, and its values aren't those of the ideal antiphase boundary.", "r²SCAN": 1.33, "PBEsol": 1.25, "LAK": 1.4, "PBEsol+SOC": 1.41}, {"member": "RuAl (CsCl type), where it slid into another fault, of about [0.59 -0.59 0.59]", "note": "Its two sides slid by a further 0.5 Å, so its vector is now about [0.59 -0.59 0.59] in the conventional cell's three vectors, and its values aren't those of the ideal antiphase boundary.", "r²SCAN": 1.19, "PBEsol": 1.11, "LAK": 1.27}, {"member": "ScAl (CsCl type), where it slid into another fault, of about [0.57 -0.57 0.57]", "note": "Its two sides slid by a further 0.4 Å, so its vector is now about [0.57 -0.57 0.57] in the conventional cell's three vectors, and its values aren't those of the ideal antiphase boundary.", "r²SCAN": 3.83, "PBEsol": 3.85, "LAK": 4.09}]}, {"quantity": "the energy, in J/m²", "methods_and_checks": [{"for": ["CoAl (CsCl type), where it slid into another fault, of about [0.4 -0.4 0.4]"], "about": "A resistance is from the Landauer transmission, and leaves out the perfect crystals' ballistic one. We found no usable measurement of the resistance of a boundary or fault in such a compound. On elemental metals' clean boundaries this method missed its lab check, as in earlier studies, since real polycrystals resisted up to several times as much. These energies haven't been compared with measurements."}, {"for": ["IrAl (CsCl type), where it slid into another fault, of about [0.34 -0.32 0.29]", "NiAl (CsCl type)", "OsAl (CsCl type), where it slid into another fault, of about [0.62 -0.62 0.62]", "RuAl (CsCl type), where it slid into another fault, of about [0.59 -0.59 0.59]", "ScAl (CsCl type), where it slid into another fault, of about [0.57 -0.57 0.57]"], "about": "Plane-wave DFT, of a sharp fault that r²SCAN relaxed. A resistance is from the Landauer transmission, and leaves out the perfect crystals' ballistic one. We found no usable measurement of the resistance of a boundary or fault in such a compound. On elemental metals' clean boundaries this method missed its lab check, as in earlier studies, since real polycrystals resisted up to several times as much. These energies haven't been compared with measurements."}], "members": [{"member": "CoAl (CsCl type), where it slid into another fault, of about [0.4 -0.4 0.4]"}, {"member": "IrAl (CsCl type), where it slid into another fault, of about [0.34 -0.32 0.29]", "note": "Its two sides slid by a further 1.0 Å, so its vector is now about [0.34 -0.32 0.29] in the conventional cell's three vectors, and its values aren't those of the ideal antiphase boundary.", "r²SCAN": 1.132, "PBEsol": 1.045, "RPBE": 0.922}, {"member": "NiAl (CsCl type)", "r²SCAN": 0.833, "PBEsol": 0.806, "RPBE": 0.716}, {"member": "OsAl (CsCl type), where it slid into another fault, of about [0.62 -0.62 0.62]", "note": "Its two sides slid by a further 0.6 Å, so its vector is now about [0.62 -0.62 0.62] in the conventional cell's three vectors, and its values aren't those of the ideal antiphase boundary.", "r²SCAN": 0.568, "PBEsol": 0.553, "RPBE": 0.479}, {"member": "RuAl (CsCl type), where it slid into another fault, of about [0.59 -0.59 0.59]", "note": "Its two sides slid by a further 0.5 Å, so its vector is now about [0.59 -0.59 0.59] in the conventional cell's three vectors, and its values aren't those of the ideal antiphase boundary.", "r²SCAN": 0.943, "PBEsol": 0.927, "RPBE": 0.865}, {"member": "ScAl (CsCl type), where it slid into another fault, of about [0.57 -0.57 0.57]", "note": "Its two sides slid by a further 0.4 Å, so its vector is now about [0.57 -0.57 0.57] in the conventional cell's three vectors, and its values aren't those of the ideal antiphase boundary.", "r²SCAN": 0.472, "PBEsol": 0.486, "RPBE": 0.398}]}]}